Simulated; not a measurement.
{"film": "amorphous InGaZnO₄ of low density (5.24 g/cm³)", "defect": "one added H", "method": "Plane-wave PAW DFT in VASP 6.6.1, with the potentials In_d, Ga_d_GW, Zn, O and H, at 450 eV, in a periodic amorphous cell of about 72 metal atoms, made self-consistent at the one k-point (¼, ¼, ¼). Each run begins with a rough one in PBEsol, which in a charged cell gives a BRMIX warning, as it starts from neutral atoms. Every run is a single point at a structure that r²SCAN relaxed in our DFT code, in a cell that a learned potential had quenched. A defect's structure is a minimum from a search about one site. It needn't be the lowest there, nor its charge the stable one. The cell has one defect for about 100 O, and a uniform background cancels any charge. Its O are matched to the perfect film's by the least movement, which also names any vacant site, and a distance from the defect is from the nearest of that site and its H. r²SCAN and LAK are meta-GGAs, and HSE06 is a screened hybrid. A shift is a core electron's binding energy, as XPS sees it, less its element's mean in the perfect cell. An initial-state shift has no hole, and is that of the depth of r²SCAN's 1s level, for the metals too. A shift with the hole comes from the cost in total energy of taking an electron from one atom's O 1s, In 3d, Ga 2p or Zn 2p shell and out of the cell, while the valence electrons relax, without spin, and the atoms and the other core electrons are held. That cost less the 1s level's depth is set against its mean over eight O, or two atoms of that metal, drawn at random from the perfect cell, and the difference is added to the initial-state shift. A defect's cell is aligned with the perfect one on the levels of the half of the atoms that lie furthest from the defect. The atoms described are any hydroxyl's O, the nearest metal to any H on metal and, where electrons are trapped, the nearby metal or pair of metals whose spheres gain most s electrons in r²SCAN. Beside an H, those must also match the metals that hold the electrons in our DFT code. If that leaves no O or no metal, the most changed one is added, which is that within 4 Å whose 1s level the defect moves most, up or down. In, Ga and Zn count as bonded to O within 2.65, 2.35 and 2.5 Å, and to H within 2.45, 2.2 and 2.25, and H to O within 1.3.", "film's_making": "The film is modelled by 8 cubic, periodic and stoichiometric cells of 168 atoms, with no surface and no hydrogen of their own. A learned potential cooled each from a melt, at 10 K/ps from 1,900 to 700 K, in a swollen box that it then released, which left it less dense, with wider voids. r²SCAN relaxed the cells to zero pressure, though a cube keeps a shear stress of about 1 GPa, and aged them: it put a vacancy (neutral, and +2) or a proton at each O, or a hydride beside each metal atom, relaxed, undid that and relaxed again, and kept any form that was over 0.04 eV lower with no O–O or metal–metal bond. A wider search can still find lower ones. A sputtered or ALD film isn't made so, and its structure may differ.", "known_errors": "An initial-state shift can have the wrong sign beside a defect: in our first 450 or so defects, r²SCAN's hole added 0.4 to 1.0 eV at a hydroxyl, and took 0.3 to 1.0 eV from a metal with trapped electrons, 0.2 ± 0.1 from a hydride's metal and 0.1 ± 0.2 from an O beside a vacancy. Beside a charged defect that was alone, with no free carriers, the shifts would be roughly 0.2 eV higher for each positive charge and lower for each negative one, which can be 100% of them, and that isn't added. The few drawn atoms leave the zero of the shifts with a hole unsure by about 0.04 eV, or 8% of a shift of 0.5 eV. In five defects' cells, a cutoff of 600 eV or four k-points moved r²SCAN's shifts by at most 0.01 eV, or 2% of their mean size. Between gases, such shifts were within about 5% of those of PySCF with all electrons, though each metal had only two or three gases. No larger cell was tried, and no second code has repeated a film.", "lab_check": "Against hydroxyls' measured O 1s shifts in eight crystalline hydroxides and oxyhydroxides, r²SCAN's were 14% (0.16 eV) off on average, mostly too small, which passes our bar of 25%. LAK's and HSE06's were 12% off. In amorphous InGaZnO₄, ZnGa₂O₄ and ZnAl₂O₄, seven separations of O 1s from a metal's line, less the same in that metal's own oxide, were 92% (0.23 eV) off in r²SCAN, which misses that bar, though the sources themselves scatter by 0.1 to 0.3 eV. The shifts of metal–metal bonds in GaSe and InSe had the right sign and were 33% too small, but are too few for a test. No shift at a vacancy or a hydride was checked.", "series": "XPS shifts: added H atoms in amorphous InGaZnO₄ of low density (5.24 g/cm³)", "cell": {"name": "cell 5, site 109", "atoms_with_no_defect": "In24 Ga24 Zn24 O96", "side_Å": 13.19, "film's_density_g/cm³": 5.24}, "charge": "−1", "hydrogen_is": "a hydroxyl", "atoms_within_4_Å_of_the_defect_or_described_below,_by_their_numbers_in_this_cell,_xyz_in_Å": "H 168: 0.00 0.00 0.00; O 147: -0.97 0.00 0.11; O 141: 1.66 1.51 -0.41; O 87: 0.75 0.15 2.24; Zn 67: -1.46 1.94 0.20; Ga 33: 1.38 1.66 1.45; In 1: -1.14 -0.84 2.23; In 19: -1.80 -1.73 -1.07; O 125: 2.50 -1.36 -0.41; Ga 45: 2.51 0.16 -1.39; O 145: -1.50 -2.47 0.90; O 109: -0.07 2.83 1.30; O 119: -1.33 2.23 -1.78; Zn 54: 0.58 2.67 -1.72; O 135: 0.16 -2.75 -1.73; O 132: 1.54 -0.17 -2.95; Zn 61: 1.42 -3.02 -0.27; O 95: -1.45 -0.74 -3.08; Zn 71: 0.39 -1.65 -3.31; O 139: -3.55 -0.55 -1.23; O 114: -3.19 1.98 1.07; In 5: -2.74 0.84 -2.76", "about_this_form": ["Its H is bonded as at charge +1, and metals nearby trap the two further electrons. Except in Ga-rich films with no In, such forms nearly always lie over their site's form at +1 in HSE06, even with the Fermi level at the conduction edge."], "atoms": [{"line": "O 1s of atom 147", "is": "a hydroxyl's O", "neighbours_(and_how_many_O_each_metal_has)": "Zn at 2.01 Å (4 O), In at 2.26 Å (6 O), In at 2.29 Å (3 O); H at 0.972 Å", "from_the_defect_Å": 0.97, "in_the_perfect_film": "Zn at 1.90 Å (4 O), In at 2.09 Å (5 O), In at 2.09 Å (5 O)", "moved_from_there_Å": 0.53, "initial-state_shift_in_r²SCAN_eV": 0.84, "of_which_the_change_from_the_perfect_film_eV": 1.85, "shift_with_the_hole_eV": {"r²SCAN": 1.49, "LAK": 1.64, "HSE06": 1.52}}, {"line": "In 3d of atom 1", "is": "a metal with a share of the trapped electrons", "neighbours": "O at 2.13, 2.14 and 2.29 Å; nearest metal In at 2.92 Å", "from_the_defect_Å": 2.65, "in_the_perfect_film": "O at 2.09, 2.09, 2.11, 2.11 and 2.31 Å; nearest metal In at 3.08 Å", "moved_from_there_Å": 2.23, "s_electrons_gained_in_r²SCAN": 0.22, "initial-state_shift_in_r²SCAN_eV": 0.32, "of_which_the_change_from_the_perfect_film_eV": 0.71, "shift_with_the_hole_eV": {"r²SCAN": -0.16, "LAK": -0.16, "HSE06": -0.18}}], "other_atoms_within_4_Å": {"columns": "the atom (and its neighbours), its distance from the defect in Å, its initial-state shift in r²SCAN, and the change in that from the perfect film, in eV", "rows": ["O 141 (Ga2Zn) 2.28 0.07 0.18", "O 87 (InGaZn) 2.37 -0.33 0.09", "Zn 67 (4 O) 2.44 0.20 0.47", "Ga 33 (4 O) 2.60 0.12 0.19", "In 19 (6 O, was 5 O) 2.72 -0.54 0.12", "O 125 (GaZn2, was InGaZn) 2.87 -0.75 -0.45", "Ga 45 (4 O) 2.88 -0.16 -0.14", "O 145 (In2Ga) 3.03 -0.42 -0.06", "O 109 (Ga2Zn) 3.11 0.27 0.23", "O 119 (InZn3) 3.15 0.00 0.30", "Zn 54 (4 O) 3.23 -0.14 0.13", "O 135 (InZn3, was Zn3) 3.25 -0.21 0.21", "O 132 (Ga2Zn) 3.33 -0.06 0.01", "Zn 61 (4 O) 3.35 -0.25 0.04", "O 95 (In3Zn) 3.48 -0.20 -0.01", "Zn 71 (4 O) 3.72 -0.27 -0.11", "O 139 (In3) 3.80 -0.65 -0.08", "O 114 (InGaZn) 3.90 -0.14 0.22", "In 5 (6 O) 3.98 -0.23 -0.01"]}, "initial-state_shifts_in_r²SCAN_of_the_cell's_95_O_other_than_a_hydroxyl's": {"mean_change_from_the_perfect_film_of_the_11_within_4_Å_eV": 0.06, "greatest_eV": {"here": 0.95, "at_the_same_sites_in_the_perfect_film": 1.01}, "number_over_+0.8_eV": {"here": 1, "at_the_same_sites_in_the_perfect_film": 1}}, "rough_addition_to_the_shifts_beside_the_defect_if_it_were_alone,_with_no_background_or_free_carriers,_as_a_point_charge_in_the_film's_calculated_static_permittivity_eV": -0.26, "mean_seconds_for_one_hole_on_16_vCPUs,_with_the_last_two_starting_from_r²SCAN's_orbitals": {"the start in PBEsol": 340, "r²SCAN": 572, "LAK": 698, "HSE06": 3154}, "run_times": ["r²SCAN ground state, with core levels and field gradients, in VASP, 2 runs (168 to 169 atoms): 744 to 764 s each on 16 vCPUs (AMD EPYC, Intel Xeon).", "single points with a core hole in r²SCAN, then LAK, then HSE06, in VASP, 2 runs (169 atoms): 4,372 to 5,161 s each on 16 vCPUs (AMD EPYC, Intel Xeon).", "LAK ground state, with core levels and field gradients, in VASP (169 atoms): 453 s on 16 vCPUs (AMD EPYC).", "HSE06 ground state, with core levels and field gradients, in VASP (169 atoms): 6,693 s on 16 vCPUs (AMD EPYC)."]}